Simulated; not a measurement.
{"series": "Permittivity and gap: perovskite AZrO₃ with 1 Ga for Zr and 1 F for O in 8 formula units, in the lowest arrangement found, stress-free", "what_changes": "A", "about": "These values are gathered from the members' own records, and the series may have further members that aren't given here. A pair of members is compared in the methods that have both. The methods disagree on it if two put it in opposite orders, each by more than any stated margin, and it's otherwise too close to tell if one is within that margin. Signs are counted likewise. A percentage is null where the mean size is within the margin. Agreement between methods doesn't show that they're right.", "quantities": [{"quantity": "1000 over the mean static permittivity", "methods_and_checks": ["DFT in VASP at 0 K, in small ordered cells, from structures that the learned potential PET-MAD proposed. Each functional has its own relaxations. A ferroelectric cell's permittivity is that of one frozen domain. So a dopant or strain that makes it more polar can lower it here, and yet raise it at room temperature, by bringing the Curie point nearer. No such permittivity has a check against measurements. Of the checks against measurements that bear on such cells, r²SCAN+rVV10 passed 2 and missed 1, as the members' records say. It missed the check of changes with doping and alloying. A doped cell is one arrangement in one shape of cell, either of which can decide the sign of a change."], "members": [{"member": "Ba", "note": "By formal charges, its ions' shifts give a polarisation in µC/cm² of 1.6 in r²SCAN+rVV10, 1.5 in PBEsol and 1.5 in the LDA. Its own record lists a doubt.", "r²SCAN+rVV10": 24.6, "PBEsol": 21.4, "LDA": 23.9}, {"member": "Sr", "note": "By formal charges, its ions' shifts give a polarisation in µC/cm² of 1.5 in r²SCAN+rVV10, 1.4 in PBEsol and 1.6 in the LDA. Its own record lists a doubt.", "r²SCAN+rVV10": 32.1, "PBEsol": 29.8, "LDA": 33.1}], "agreement": {"margin": 0.4, "all methods": {"on_each_member's_sign": {"agree": 2, "disagree": 0}, "on_each_pair's_order": {"agree": 1, "disagree": 0}}, "PBEsol against r²SCAN+rVV10": {"on_each_member's_sign": {"agree": 2, "disagree": 0}, "on_each_pair's_order": {"agree": 1, "disagree": 0}, "mean_difference": -2.75, "mean_absolute_difference_as_percent_of_the_mean_size": 9.7, "mean_absolute_difference_in_changes_between_members_as_percent_of_their_mean_size": 12.0}, "LDA against r²SCAN+rVV10": {"on_each_member's_sign": {"agree": 2, "disagree": 0}, "on_each_pair's_order": {"agree": 1, "disagree": 0}, "mean_difference": 0.15, "mean_absolute_difference_as_percent_of_the_mean_size": 3.0, "mean_absolute_difference_in_changes_between_members_as_percent_of_their_mean_size": 22.7}}}, {"quantity": "the permittivity between fields of ±1 MV/cm along the most polarisable axis", "methods_and_checks": ["DFT in VASP at 0 K, in small ordered cells, from structures that the learned potential PET-MAD proposed. Each functional has its own relaxations. For such cells it has no check against measurements. A doped cell is one arrangement in one shape of cell, either of which can decide the sign of a change."], "members": [{"member": "Ba", "note": "Its own record lists a doubt.", "r²SCAN+rVV10": 43.6, "PBEsol": 50.5, "LDA": 44.9}, {"member": "Sr", "note": "Its own record lists a doubt.", "r²SCAN+rVV10": 34.3, "PBEsol": 38.0, "LDA": 33.9}], "agreement": {"margin": 1.3, "all methods": {"on_each_member's_sign": {"agree": 2, "disagree": 0}, "on_each_pair's_order": {"agree": 1, "disagree": 0}}, "PBEsol against r²SCAN+rVV10": {"on_each_member's_sign": {"agree": 2, "disagree": 0}, "on_each_pair's_order": {"agree": 1, "disagree": 0}, "mean_difference": 5.3, "mean_absolute_difference_as_percent_of_the_mean_size": 13.6, "mean_absolute_difference_in_changes_between_members_as_percent_of_their_mean_size": 34.4}, "LDA against r²SCAN+rVV10": {"on_each_member's_sign": {"agree": 2, "disagree": 0}, "on_each_pair's_order": {"agree": 1, "disagree": 0}, "mean_difference": 0.45, "mean_absolute_difference_as_percent_of_the_mean_size": 2.2, "mean_absolute_difference_in_changes_between_members_as_percent_of_their_mean_size": 18.3}}}, {"quantity": "the gap, in eV", "methods_and_checks": ["DFT in VASP at 0 K, in small ordered cells, from structures that the learned potential PET-MAD proposed. Each functional has its own relaxations, but for the hybrids and any G₀W₀, which are on the r²SCAN+rVV10 structures. Of the checks against measurements that bear on such cells, HSE06 passed 1 and missed none, as the members' records say. A doped cell is one arrangement in one shape of cell, either of which can decide the sign of a change."], "members": [{"member": "Ba", "note": "Its own record lists a doubt.", "r²SCAN+rVV10": 3.68, "PBEsol": 3.18, "LDA": 3.2, "HSE06": 4.71, "dielectric-dependent hybrid": 5.08}, {"member": "Sr", "note": "Its own record lists a doubt.", "r²SCAN+rVV10": 4.25, "PBEsol": 3.73, "LDA": 3.79, "HSE06": 5.32, "dielectric-dependent hybrid": 5.81}], "agreement": {"margin": 0.02, "all methods": {"on_each_member's_sign": {"agree": 2, "disagree": 0}, "on_each_pair's_order": {"agree": 1, "disagree": 0}}, "PBEsol against r²SCAN+rVV10": {"on_each_member's_sign": {"agree": 2, "disagree": 0}, "on_each_pair's_order": {"agree": 1, "disagree": 0}, "mean_difference": -0.51, "mean_absolute_difference_as_percent_of_the_mean_size": 12.9, "mean_absolute_difference_in_changes_between_members_as_percent_of_their_mean_size": 3.5}, "LDA against r²SCAN+rVV10": {"on_each_member's_sign": {"agree": 2, "disagree": 0}, "on_each_pair's_order": {"agree": 1, "disagree": 0}, "mean_difference": -0.47, "mean_absolute_difference_as_percent_of_the_mean_size": 11.9, "mean_absolute_difference_in_changes_between_members_as_percent_of_their_mean_size": 3.5}, "HSE06 against r²SCAN+rVV10": {"on_each_member's_sign": {"agree": 2, "disagree": 0}, "on_each_pair's_order": {"agree": 1, "disagree": 0}, "mean_difference": 1.05, "mean_absolute_difference_as_percent_of_the_mean_size": 26.5, "mean_absolute_difference_in_changes_between_members_as_percent_of_their_mean_size": 7.0}, "dielectric-dependent hybrid against r²SCAN+rVV10": {"on_each_member's_sign": {"agree": 2, "disagree": 0}, "on_each_pair's_order": {"agree": 1, "disagree": 0}, "mean_difference": 1.48, "mean_absolute_difference_as_percent_of_the_mean_size": 37.3, "mean_absolute_difference_in_changes_between_members_as_percent_of_their_mean_size": 28.1}}}]}